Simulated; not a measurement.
{"material": "amorphous Hf₉₄Y₆ oxide", "family": "amorphous high-κ oxides", "design": {"base": "Hf", "second": "Y", "second_percent": 6, "third": null, "third_percent": 0, "fourth": null, "fourth_percent": 0, "nitrogen": 0}, "nominal_atomic_percent": {"Hf": 31.65, "O": 66.33, "Y": 2.02}, "method": "One cell of this glass, which learned potentials quenched from the melt and DFT then relaxed. One cell's values scatter about the glass's. Springs kept the hot anions from pairing. So fast a quench leaves more disorder than a real glass has, and the composition may really crystallise or unmix. VASP then calculated the cells in r²SCAN+rVV10 at one k-point, without spin. A cell counts as relaxed if no force is over 0.15 eV/Å. A learned potential proposes how the ions follow a strain or a field, and directions in which it slides are pinned. That can leave one cell's modulus a fifth too high. The moduli are Voigt's averages, an upper bound. Neighbours are counted within 1.32 times the cation's usual distance to its three nearest anions, and their means are over the cations. The mean bond length averages each kind of bond's median. The formation energy is from the elements' crystals and molecules, whose runs had their own cutoff and k-meshes, with no correction. The electrons' responses are plain r²SCAN's. The spectrum is of independent electrons on a finer mesh, with the empty bands raised by HSE06's shift. Tauc's line is fitted where α is 30,000 to 200,000 per cm, and no gap is given where it ends well below the cells' lowest transitions. The index is at 633 nm, from ε∞ in a finite field, with that spectrum's dispersion.", "check_against_measurements": {"summary": "Against measurements on dense films and bulk glasses of oxides and oxynitrides, this method's mean error, and its root-mean-square error in a change, were: density 1% low and 5% (45 cases); Young's modulus 18% low and 21% (29 cases); index 1% high and 3% (34 cases); dielectric constant κ 3% low and 37% (76 cases); Tauc gap 13% low and 23% (31 cases, and 1 with no value). Over amorphous materials of all sorts, they were 1% high and 2% for 50 bond lengths, and 1% high and 13% for 53 coordination numbers. No formation energy or thermal conductivity was compared.", "properties": {"density": {"bar": "met", "least_change_taken_as_resolved": "12%"}, "Young's modulus": {"bar": "missed, with an error in a change of 21% (23% among films), against a bar of 11% and 64% for predicting no change", "least_change_taken_as_resolved": "26%"}, "refractive index": {"bar": "missed, with an error in a change of 4.1% among films, against a bar of 3.5% and 19% for predicting no change", "least_change_taken_as_resolved": "7%"}, "dielectric constant κ": {"bar": "missed, with an error in a change of 37% (45% among films), against a bar of 15% and 90% for predicting no change", "least_change_taken_as_resolved": "57%"}, "Tauc gap": {"bar": "missed, with an error in a change of 23%, against a bar of 9% and 39% for predicting no change", "least_change_taken_as_resolved": "26%"}, "mean bond length": {"bar": "missed, with an error in a change of 2.7% among films, against a bar of 2% and 22% for predicting no change", "least_change_taken_as_resolved": "4%"}, "mean coordination number": {"bar": "missed, with an error in a change of 13% (15% among films), against a bar of 10% and 69% for predicting no change", "least_change_taken_as_resolved": "17%"}}}, "atoms_in_the_cell": {"Hf": 32, "O": 67, "Y": 2}, "density_g_per_cm3": 9.176, "youngs_modulus_gpa": 148.876, "mean_coordination": 6.441, "mean_bond_length_angstrom": 2.121, "formation_energy_ev_per_atom": -3.743, "static_dielectric_constant": 17.763, "refractive_index": 2.074, "tauc_gap_ev": 5.583, "bulk_modulus_gpa": 111.792, "shear_modulus_gpa": 58.244, "electronic_dielectric_constant": 4.179, "hse06_gap_between_levels_at_gamma_ev": 5.597, "failures": [], "structure_from_the_learned_potential": {"cubic_cell_side_angstrom": 10.826, "positions_angstrom": {"Hf": [[9.459, 10.19, 6.787], [1.366, 6.239, 10.414], [0.029, 9.011, 1.55], [4.777, 8.087, 0.25], [2.608, 7.155, 3.235], [0.013, 1.32, 10.517], [5.793, 3.763, 2.73], [4.544, 5.599, 5.671], [1.822, 9.561, 8.436], [4.168, 5.619, 8.738], [1.452, 10.448, 4.929], [2.924, 0.075, 0.573], [9.9, 7.421, 4.45], [9.74, 4.102, 9.652], [7.877, 1.964, 4.822], [7.937, 9.768, 3.698], [7.121, 5.76, 0.153], [9.17, 4.422, 2.4], [4.338, 9.187, 5.517], [6.695, 7.713, 8.181], [10.569, 2.444, 6.856], [7.492, 2.372, 8.238], [10.799, 1.621, 3.034], [5.117, 0.304, 2.873], [2.077, 3.82, 1.469], [5.347, 2.851, 10.497], [2.676, 2.616, 8.908], [4.818, 1.872, 6.097], [5.297, 10.59, 8.99], [9.937, 7.608, 8.693], [2.163, 3.613, 4.561], [1.284, 5.854, 7.117]], "O": [[8.933, 1.189, 7.455], [0.729, 3.663, 3.052], [6.949, 10.448, 2.108], [10.596, 6.977, 6.418], [7.756, 3.159, 3.169], [3.327, 0.804, 2.348], [0.607, 10.539, 3.02], [3.588, 9.466, 9.463], [3.318, 6.751, 10.246], [9.045, 5.089, 0.456], [3.236, 6.406, 7.104], [3.295, 3.294, 0.007], [7.907, 10.812, 5.458], [7.34, 5.352, 2.22], [5.488, 4.544, 0.831], [6.563, 7.493, 1.047], [8.922, 0.746, 3.235], [3.179, 1.671, 7.292], [0.551, 2.651, 8.827], [8.431, 8.553, 7.507], [6.341, 9.07, 9.679], [9.215, 8.614, 2.67], [5.82, 2.005, 1.51], [6.645, 1.242, 9.874], [4.079, 1.219, 9.913], [7.915, 7.857, 4.629], [2.517, 9.551, 6.61], [5.793, 9.457, 4.017], [4.699, 10.003, 0.961], [2.392, 5.711, 4.717], [2.688, 9.006, 4.146], [5.669, 6.612, 9.684], [9.085, 2.149, 9.948], [10.544, 9.572, 8.487], [10.716, 5.672, 8.756], [10.437, 9.421, 5.192], [0.435, 0.514, 6.641], [5.387, 9.077, 7.255], [1.999, 5.872, 1.559], [0.634, 4.319, 0.045], [4.219, 7.416, 2.078], [9.817, 2.48, 4.943], [1.039, 3.979, 6.315], [6.829, 2.868, 6.314], [5.737, 6.089, 7.218], [2.257, 4.789, 8.782], [4.616, 3.63, 8.647], [3.908, 3.66, 5.683], [1.634, 0.479, 9.632], [5.92, 0.955, 7.51], [0.664, 7.676, 3.075], [3.531, 3.72, 2.955], [5.756, 5.14, 4.176], [4.087, 0.31, 5.009], [10.653, 7.612, 10.752], [8.202, 6.726, 9.322], [9.912, 10.627, 0.558], [1.351, 7.58, 8.599], [1.286, 1.739, 1.171], [4.487, 7.325, 4.702], [9.709, 2.551, 1.532], [7.123, 3.884, 9.693], [1.538, 1.657, 4.529], [1.912, 9.232, 0.86], [5.802, 1.908, 4.107], [9.714, 5.579, 3.844], [9.127, 3.669, 7.739]], "Y": [[7.972, 1.14, 1.031], [6.245, 7.127, 3.214]]}}, "structure_relaxed_by_dft": {"cubic_cell_side_angstrom": 10.8, "positions_angstrom": {"Hf": [[9.433, 10.174, 6.775], [1.364, 6.214, 10.375], [0.018, 8.98, 1.527], [4.754, 8.075, 0.248], [2.598, 7.128, 3.227], [10.794, 1.386, 10.51], [5.776, 3.756, 2.719], [4.55, 5.567, 5.668], [1.815, 9.553, 8.431], [4.179, 5.587, 8.727], [1.455, 10.424, 4.926], [2.897, 0.093, 0.594], [9.882, 7.4, 4.439], [9.672, 4.142, 9.601], [7.856, 1.964, 4.792], [7.915, 9.74, 3.694], [7.11, 5.757, 0.166], [9.175, 4.397, 2.391], [4.325, 9.142, 5.504], [6.683, 7.69, 8.163], [10.533, 2.451, 6.838], [7.459, 2.379, 8.211], [10.772, 1.601, 3.038], [5.104, 0.294, 2.861], [2.06, 3.804, 1.458], [5.329, 2.848, 10.474], [2.657, 2.592, 8.888], [4.814, 1.865, 6.077], [5.283, 10.568, 8.971], [9.921, 7.58, 8.632], [2.132, 3.618, 4.552], [1.313, 5.852, 7.085]], "O": [[8.902, 1.197, 7.442], [0.704, 3.66, 3.038], [6.94, 10.422, 2.098], [10.571, 6.979, 6.424], [7.746, 3.123, 3.11], [3.31, 0.811, 2.378], [0.617, 10.502, 3.017], [3.577, 9.447, 9.455], [3.314, 6.728, 10.218], [9.041, 5.101, 0.475], [3.261, 6.404, 7.103], [3.291, 3.318, 10.785], [7.889, 10.795, 5.445], [7.328, 5.329, 2.22], [5.469, 4.544, 0.826], [6.549, 7.49, 1.05], [8.902, 0.742, 3.228], [3.178, 1.632, 7.286], [0.528, 2.647, 8.785], [8.406, 8.535, 7.485], [6.336, 9.051, 9.661], [9.19, 8.581, 2.66], [5.784, 1.995, 1.508], [6.622, 1.241, 9.849], [4.06, 1.214, 9.908], [7.898, 7.826, 4.62], [2.511, 9.521, 6.606], [5.784, 9.416, 4.01], [4.68, 9.993, 0.975], [2.357, 5.711, 4.745], [2.679, 8.966, 4.147], [5.662, 6.61, 9.668], [9.038, 2.174, 9.913], [10.524, 9.545, 8.464], [10.71, 5.651, 8.713], [10.407, 9.395, 5.179], [0.428, 0.514, 6.625], [5.364, 9.048, 7.249], [1.973, 5.856, 1.551], [0.618, 4.276, 0.029], [4.204, 7.398, 2.07], [9.789, 2.492, 4.912], [1.04, 3.966, 6.31], [6.8, 2.868, 6.284], [5.742, 6.055, 7.211], [2.261, 4.774, 8.743], [4.63, 3.588, 8.605], [3.88, 3.639, 5.669], [1.624, 0.509, 9.625], [5.916, 0.947, 7.486], [0.659, 7.657, 3.064], [3.514, 3.738, 2.946], [5.765, 5.108, 4.181], [4.079, 0.294, 5.003], [10.634, 7.586, 10.719], [8.198, 6.662, 9.275], [9.914, 10.622, 0.555], [1.364, 7.561, 8.578], [1.318, 1.731, 1.188], [4.472, 7.282, 4.685], [9.719, 2.525, 1.499], [7.112, 3.898, 9.68], [1.531, 1.661, 4.528], [1.915, 9.195, 0.862], [5.787, 1.906, 4.094], [9.686, 5.553, 3.855], [9.08, 3.677, 7.689]], "Y": [[7.944, 1.147, 1.026], [6.24, 7.1, 3.205]]}}, "run_times": ["melt and quench on the learned potential PET-MAD-S 1.6 (with VASP's single points, to correct its pressure), 6 runs (101 atoms): 7,618 to 12,310 s each on 4 vCPUs (AMD EPYC).", "r²SCAN+rVV10 relaxation in VASP, 6 runs (101 atoms): 448 to 2,681 s each on 16 vCPUs (AMD EPYC).", "r²SCAN response to a field in VASP, 4 runs (101 atoms): 1,623 to 1,997 s each on 16 vCPUs (AMD EPYC).", "r²SCAN+rVV10 force constants in VASP, 4 runs (101 atoms): 537 to 1,081 s each on 16 vCPUs (AMD EPYC, Intel Xeon).", "r²SCAN+rVV10 elastic constants in VASP, 6 runs (101 atoms): 908 to 1,448 s each on 16 vCPUs (AMD EPYC, Intel Xeon).", "HSE06 levels in VASP, 4 runs (101 atoms): 305 to 379 s each on 16 vCPUs (AMD EPYC).", "r²SCAN optical spectrum in VASP, 4 runs (101 atoms): 594 to 1,017 s each on 16 vCPUs (AMD EPYC)."]}